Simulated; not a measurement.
{"formula": "Sc2ZrO", "space_group": "P6_3/mmc", "property": "relaxed structure and formation energy", "method": {"name": "r²SCAN", "program": "dft", "known_error": "On compounds other than oxides and halides in our tests, it missed measured formation enthalpies by 0.06 eV per atom and volumes by 1.6% on average. Its competing phases and elements may have used any of our builds. Put on one zero, their energies agreed within 0.13 meV per atom in nine of ten, but about one magnetic run in fifty ended in another state."}, "notes": ["A learned potential took the relaxation's first steps, and DFT finished it. No distortion of lower symmetry was looked for, except any that an order of spins or orbitals brings, so the crystal may be unstable against one.", "The hull is built from a list of measured and predicted phases of these elements, in the same method. Most of those were relaxed by a learned potential and then loosely by DFT, which in a few left the potential's cell as it was.", "In our tests the cohesive energies of 22 transition metals missed by 0.4 eV per atom on average, and a compound carries its elements' errors in proportion.", "The states at the Fermi level are averaged over about 0.1 eV.", "The formation energy is relative to hcp Sc (ferromagnetic in r²SCAN, unlike the real metal; the moments lower that metal by about 40 meV per Sc atom), ω-Zr (lower in r²SCAN than its usual form) and O₂ molecules.", "Our list of phases has no other structure of this formula, so none was compared."], "caution": "Some of these results are doubtful; see the notes after them.", "values": {"formation_energy_eV_per_atom": -1.58, "energy_above_hull_meV_per_atom": 33, "cohesive_energy_eV_per_atom": 5.73, "band_gap_eV": 0.0, "states_at_fermi_level_per_eV_per_atom": 0.61, "unenhanced_sommerfeld_coefficient_mJ_per_K2_per_mol_of_atoms": 1.43, "density_g_per_cm3": 4.7, "volume_Å3_per_atom": 17.41, "magnetic_order": "antiferromagnetic", "kind_of_order_is_decided_in_this_method": true, "net_moment_μB_per_formula_unit": 0.0, "dimensions_of_bonding": 3, "is_polar": false, "nearest_neighbours_Å": {"Sc–O": 2.25, "Zr–Zr": 3.18}, "neighbours": {"Sc": "3 O at 2.25 Å, 9 Sc at 3.18 Å and 3 Zr at 3.24 Å", "Zr": "6 Zr at 3.18 Å and 6 Sc at 3.24 Å [anticuboctahedron]", "O": "6 Sc at 2.25 Å [OSc₆ octahedron]"}, "lowest_mixture_of_other_formulas": [{"formula": "Sc2O3", "space_group": "Ia-3", "share_of_atoms": 0.417, "formation_energy_eV_per_atom": -3.857, "structure_is_from": "the Materials Project"}, {"formula": "Sc", "share_of_atoms": 0.302}, {"formula": "ScZr8", "space_group": "P6/mmm", "share_of_atoms": 0.281, "formation_energy_eV_per_atom": -0.02, "structure_is_by_analogy": true}], "energy_above_that_mixture_meV_per_atom": 33}, "structure": {"cell": {"a": 3.184, "c": 15.862}, "sites": [["Sc", "4f", "1/3", "2/3", 0.582], ["Zr", "2c", "1/3", "2/3", 0.25], ["O", "2a", 0, 0, 0]], "relaxed_in": "r²SCAN", "before_relaxation": {"source": "a calculated one from the Alexandria database", "space_group": "P6_3/mmc", "cell": {"a": 3.194, "c": 15.872}, "sites": [["Sc", "4f", "1/3", "2/3", 0.5817], ["Zr", "2c", "1/3", "2/3", 0.25], ["O", "2a", 0, 0, 0]]}}, "notes_on_the_results": {"notes": ["Through its 3 O, Sc shares edges with 3 Sc, and corners with 9 Sc (Sc–O–Sc 90 to 180°). That count leaves out Zr.", "The relaxed crystal is itself among the listed phases, one from Alexandria.", "Only some starts reach its moments, and DFT often gives such a metal moments that the real one lacks, so this one's may not be real."]}, "run_times": {"relaxation_and_ground_state": ["The learned potential PET-MAD, first guess at the structure, which DFT may not use (8 atoms): 13 s on 4 vCPUs (AMD EPYC).", "r²SCAN single point, 9 runs (8 atoms): from 6 s (363 k-points, light settings) to 62 s (1,024 k-points, spin-polarised) on 4 vCPUs (AMD EPYC), summing to 2.8 min.", "r²SCAN single point, 3 runs (spin-polarised, light settings): from 17 s (16 atoms, 216 k-points) to 39 s (32 atoms, 108 k-points) on 16 vCPUs (AMD EPYC), summing to 77 s.", "r²SCAN relaxation, 3 runs (8 atoms, 432 k-points, spin-polarised): from 11 s (6 steps) to 17 s (4 steps) on 16 vCPUs (AMD EPYC), summing to 43 s.", "r²SCAN single point with band energies (8 atoms, 1,024 k-points, bands at 164 k-points, spin-polarised): 27 s on 16 vCPUs (AMD EPYC).", "Together these used 51 vCPU-minutes."]}}